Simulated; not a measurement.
{"formula": "La3SbN", "space_group": "P4/mbm", "property": "optical response and colour of a metal", "method": {"name": "r²SCAN+rVV10", "program": "dft", "known_error": "In our tests on 21 metals, its reflectance near 633 nm missed the measured one by 4 percentage points in the median, but by 19 to 28 in copper, TiN and AuAl₂, and in an earlier test by 38 in VN."}, "notes": ["The spectrum is that of independent particles, without local fields or spin–orbit coupling. The free electrons' damping isn't calculated, but taken as 0.1 eV. The transitions between bands are smeared by 0.1 eV, and their lifetimes, which would smooth peaks and dips, are left out.", "A reflectance is a flat surface's at normal incidence, and the colour is that of its mirror reflection in daylight. They and ε are means over polarisations. The film is free-standing and has that mean ε, and the sunlight is AM1.5G. The sphere is far smaller than the wavelength, and a value for a range is a mean over photon energy. The dip is the lowest clear local minimum from 390 to 750 nm, and its place is only rough.", "r²SCAN+rVV10 misplaces the f levels of La, so the transitions from or to them are unreliable.", "The lowest plasmon is taken as the first energy at which ε₁ rises through zero with an ε₂ under 2, or under 5 if that zero is sharp. The strongest peak of energy loss can lie far higher. Over 8 eV ε₁ often grazes zero, so the plasmon can be many eV wide, and another zero could have counted. Its energy hasn't been tested against measurement."], "structure": {"cell": {"a": 7.138, "c": 5.081}, "sites": [["La", "2a", 0, 0, 0], ["La", "4h", 0.2316, 0.7316, 0.5], ["Sb", "2d", 0, 0.5, 0], ["N", "2b", 0, 0, 0.5]], "relaxed_in": "r²SCAN+rVV10", "starting_structure": "a calculated one from the Alexandria database"}, "values": {"unscreened_plasma_energy_of_free_electrons_eV": 4.13, "least_unscreened_plasma_energy_over_polarisations_eV": 3.82, "polarisation_of_plasmon_and_onset": "along c", "lowest_plasmon_eV": 8.05, "interband_onset_eV": null, "reflectance_percent": {"450 nm": 32, "550 nm": 16, "633 nm": 43, "650 nm": 47}, "permittivity_at_633_nm": {"ε1": -2.2, "ε2": 4.9}, "dip_in_reflectance": {"wavelength_nm": 540, "reflectance_percent": 15}, "interband_ε2": {"0.5 eV": 63, "0.75 eV": 40, "1 eV": 23, "1.25 eV": 12, "1.5 eV": 11, "2 eV": 4.4, "3 eV": 9.2, "5 eV": 9.3}, "plasmonic_quality_−ε1/ε2_at_633_nm": 0.45, "colour_CIELAB": {"L*": 56, "a*": 31, "b*": -10, "C*": 32}, "sunlight_absorbed_by_an_opaque_piece_percent": 46, "daylight_through_a_10_nm_film_percent": 69, "width_of_hyperbolic_range_eV": 0.0, "absorption_of_a_small_sphere_in_water_um2_per_um3": {"400 to 700 nm": 21, "700 to 1350 nm": 9.8}, "mean_interband_ε2_from_800_to_2500_nm": 27}, "ground_state": {"method": "r²SCAN+rVV10", "program": "dft", "energy_above_hull_meV_per_atom": 32, "magnetic_order": "none"}, "notes_on_the_results": {"notes": ["The free electrons' plasma energy is 4.13 eV (3.8 across c and 4.7 along c). The plasmon is given for light polarised along c, where the crystal conducts best. That polarisation's ε₁ first rises through zero at 2.11 eV, but with an ε₂ of 3.9 that is too damped to count as a plasmon. With such a loss a zero counts only if its width is under a fifth of its energy, and this one's width is 0.69 eV. The lowest zero that is sharp, or has little loss, is the plasmon at 8.05 eV. By axis, the lowest plasmons are: 2.16 eV across c and none under 8 eV (a zero at 2.11 eV is too damped) along c.", "Up to 8 eV, the mean ε₂ of the transitions between bands has a local peak of 12 at 3.4 eV. For light polarised along c, the ε₂ of the transitions between bands is already over 1 at 0.3 eV, the lowest energy that is looked at, so no onset is given. A clear window, in which it stays under 1 just above the plasmon, is looked for only where the plasmon lies under 5 eV.", "At 633 nm, depending on the polarisation, it reflects 46% across c and 38% along c, a contrast of 8 points.", "Between 0.5 and 5 eV, a small sphere of it in water absorbs with its most prominent peak at 2.04 eV, where its cross-section for each volume is 41 μm² per μm³ and ε is −1.8 + 4.3i for the polarisation that absorbs most. By 5 eV that cross-section has risen further, to 52. The sphere's plasmon needs ε₁ near −3.5 and a small ε₂.", "From 4.92 eV to 5.01 eV, ε₁ is negative for one polarisation and positive for another. But to count as hyperbolic it has to be larger in size than ε₂ in both, and no such range is 0.05 eV wide. Within that stretch it comes nearest at 4.96 eV, where ε is −0.26 + 9.3i across c and 0.29 + 9.1i along c.", "The remaining notes are on the crystal's structure and ground state.", "Another structure of this formula, one from OQMD in space group P6_3/mmc, lies 12 meV per atom below the crystal."]}, "run_times": {"this_property": ["r²SCAN+rVV10 single point with independent-particle optics (10 atoms, 216 k-points, 199 bands, k·p interpolation between the k-points): 3.0 min on 4 vCPUs (AMD EPYC)."]}}